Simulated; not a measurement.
{"step": "PtCl* → Pt* + Cl*", "face": "PtSi(011)", "about": "Part of a network of reactions for the thermal atomic layer deposition of PtSi on itself. The slab was cut from the crystal at rev-vdW-DF2's lattice (a = 5.657, b = 3.626, c = 5.967 Å), and is 8.2 Å thick, with its lowest 50% of atoms held and Si outermost. In rev-vdW-DF2 it had the lowest surface energy of 37 endings of 9 low-index faces that aren't polar, each in its smallest cell, at chemical potentials midway between those of the film's equilibria with its two neighbouring solids. In rev-vdW-DF2's tests of this slab with Cl, CO and an adatom, a finer k-mesh than the energies' moved an energy of adsorption by up to 0.02 eV (1.4%), and more held layers by 0.11 eV (9.7%), where the percentages are of those energies' mean size.", "method": "Plane-wave PAW DFT in our DFT code. rev-vdW-DF2 made the structures and vibrations, from starts that learned potentials proposed, and r²SCAN+rVV10, optB88-vdW and RPBE are single points on those structures. optB88-vdW is close kin to rev-vdW-DF2, so their agreement shows little, and RPBE has no dispersion, so it binds large fragments too weakly. A star marks what is adsorbed. Each fragment is alone in its cell on a clean face, where a film that grows is crowded and rough. Energies are electronic, with no zero-point energy unless they say so. The slab is Pt48Si48, with its lowest 48 atoms held, in a cell of 1.58 nm² by 25 Å, with a dipole correction. Its k-mesh is 2×2 shifted for structures and 2×2 shifted for energies, which are extrapolated from a Gaussian smearing of 0.2 eV. Each energy had a search for lower electronic states. rev-vdW-DF2's also tested for a magnet, and the other methods have spin only where it found one. Wavenumbers are with the slab held still, so by the reduced mass the stretch of a bond to one of its atoms is too low, by up to about half where that atom is much the lighter. Reactants and products are each at their lowest found, and apart, from runs that aren't among those timed here. Atoms count as bonded within 1.22 times the sum of their covalent radii plus 0.1 Å, and hollows of different stacking aren't told apart.", "search": "The learned potential PET-MAD began 18 scans and 40 guesses with the bonds half made, and refined the lowest, which it also tried at 24 other places. Another learned potential climbed from 32 copies of the lowest tops. DFT tried 4 of the lowest paths, and a lower one may exist. Moves between sites and conformers are taken to be faster than the step. One calculator jumped between all these structures, which is the likely cause of any warning on its trajectory's energy.", "known_errors": ["Against 15 barriers of small molecules on Ru, Rh, Ir and NiAl, derived from measurements (three are those of functionals that match molecular beams, one of them RPBE), the mean absolute error was 0.41 eV (46% of the mean size) in rev-vdW-DF2, 0.50 (55%) in r²SCAN+rVV10, 0.35 (39%) in optB88-vdW and 0.16 (18%) in RPBE. On average rev-vdW-DF2 put the 7 from the gas 0.56 eV (77%) too low, the 5 splittings on the surface 0.29 eV (31%) too low and the 3 recombinations 0.28 eV (22%) too high. In rev-vdW-DF2, 29 differences between them of over 0.2 eV (0.87 on average) were 58% off, and 86% had the right sign. So rev-vdW-DF2 missed our pass mark (0.2 eV and 25%, with differences under 50% off and 85% right in sign). RPBE met it. Trends between faces are barely tested. No measured case had a halogen, a precursor or a large ligand, or was on Mo or a silicide.", "In all 26 whole reactions that were checked against tabulated enthalpies (of metal halides, carbonyls and RuO₄), all four methods put the way from the gaseous precursor to the film too far uphill, by a mean 1.6 to 1.9 eV a molecule (47% to 57% of the mean size). Their spread doesn't show this error, and how it's shared among the steps is unknown.", "A random 162 steps were searched again on PET-MAD alone, about three times as hard and from another seed. In rev-vdW-DF2 its top was over 0.1 eV lower (about 14% of a typical barrier) in 24, and that much higher in 11. Only 10 of the lower ones were converged saddles that lead to the products, and those were at most 0.5 eV lower.", "As a test of the program alone, VASP made r²SCAN+rVV10 single points on the same structures for 1099 steps of smaller fragments without spin. Its barriers differed from our DFT code's by a mean 0.004 eV (0.6% of their mean size), and by at most 0.03."], "outcome": "The top is a saddle that was converged on DFT's forces, with a negative curvature along its mode. DFT relaxations from its two sides gave the structures before and after it. Those could stop at 0.05 eV/Å, so either may be a shelf and no true minimum.", "top_above_the_reactants_eV": {"rev-vdW-DF2": 0.41, "r²SCAN+rVV10": 0.45, "optB88-vdW": 0.32, "RPBE": 0.5, "range": "0.18 eV, 43% of their mean size (0.13 eV without RPBE)"}, "reaction_energy_eV": {"rev-vdW-DF2": -0.35, "r²SCAN+rVV10": -0.41, "optB88-vdW": -0.36, "RPBE": -0.03, "range": "0.38 eV, 132% of their mean size (0.06 eV without RPBE)", "signs": "too near zero to tell"}, "rates": {"about": "By transition-state theory, at kT/h over the highest in free energy of the top and the two sides, with no tunnelling, diffusion or count of equivalent paths. Where two fragments meet, a constant is per site, and is to be multiplied by both coverages. The adsorbate's atoms vibrate harmonically on a rigid slab, with imaginary modes and those under 50 cm⁻¹ raised to that, which understates the entropy of what is loosely bound.", "°C": [200, 300, 400], "forward": {"rev-vdW-DF2_zero_point_change_to_the_top_eV": 0.0, "rev-vdW-DF2_prefactor_over_the_top_at_300_°C_per_s": "8.2e+11", "log10_rate_constant_per_s": {"rev-vdW-DF2": [7.6, 8.4, 8.9], "r²SCAN+rVV10": [7.1, 7.9, 8.5], "optB88-vdW": [8.5, 9.1, 9.5], "RPBE": [6.6, 7.5, 8.2], "range": [1.9, 1.6, 1.3], "range_without_RPBE": [1.4, 1.2, 1.0]}}, "backward": {"rev-vdW-DF2_zero_point_change_to_the_top_eV": -0.01, "rev-vdW-DF2_prefactor_over_the_top_at_300_°C_per_s": "2.5e+12", "log10_rate_constant_per_s": {"rev-vdW-DF2": [4.4, 5.8, 6.8], "r²SCAN+rVV10": [3.3, 4.9, 6.0], "optB88-vdW": [5.2, 6.5, 7.3], "RPBE": [6.8, 7.8, 8.5], "range": [3.5, 2.9, 2.5], "range_without_RPBE": [1.9, 1.6, 1.3]}}}, "in_rev-vdW-DF2": {"apart": {"PtCl*": "Pt to 2 Pt and 2 Si", "Pt*": "Pt to 4 Pt and 2 Si", "Cl*": "Cl to 1 Si"}, "along_the_path": {"before": {"eV_against_the_top_on_the_structures_mesh": -0.16, "parting_Pt1–Cl2_Å": 2.78, "bonded": "Pt to 2 Pt and 1 Si; Cl to 1 Si"}, "top": {"eV_against_the_top_on_the_structures_mesh": 0.0, "parting_Pt1–Cl2_Å": 3.81, "bonded": "Pt to 1 Pt and 1 Si; Cl to 1 Si"}, "after": {"eV_against_the_top_on_the_structures_mesh": -0.67, "parting_Pt1–Cl2_Å": 4.79, "bonded": "Pt to 1 Pt and 2 Si; Cl to 1 Si"}}, "at_the_top": {"bonds_to_the_slab_Å": {"Pt1–Si(s)": [2.2], "Pt1–Pt(s)": [2.65], "Cl2–Si(s)": [2.08]}, "bader_charge_e": -1.39, "bader_charges_e": {"Pt1": -0.67, "Cl2": -0.72}, "work_function_eV": {"clean": 5.07, "with_it": 5.03}, "d_band_centre_of_the_bonded_atoms_when_clean_eV": -3.52, "largest_move_of_a_slab_atom_Å": 0.12, "wavenumbers_cm-1": "37i 70 76 85 156 324", "structure_Å": "Pt1 0.00 0.00 1.45; Cl2 -3.48 1.48 1.95; Pt(s) 0.13 0.97 -1.01; Si(s) 1.02 -1.26 -0.04; Si(s) -3.88 1.74 -0.08"}}, "run_times": ["a search for a fragment's poses with the learned potential PET-MAD (98 atoms): 136 s on 16 vCPUs (Intel Xeon).", "a search for a step's saddles with the learned potential PET-MAD (98 atoms): 604 s on 16 vCPUs (AMD EPYC).", "rev-vdW-DF2 search for a saddle and its ends in our DFT code, with the learned potential PET-MAD choosing the steps, 2 runs (98 atoms): 1,367 to 5,445 s each on 16 vCPUs (AMD EPYC, Intel Xeon).", "rev-vdW-DF2 relaxation of a slab in our DFT code (96 atoms): 43 s on 16 vCPUs (AMD EPYC).", "rev-vdW-DF2 single point on a slab in our DFT code, with a search for lower electronic states, 3 runs (96 to 98 atoms): 25 to 372 s each on 16 vCPUs (AMD EPYC, Intel Xeon).", "r²SCAN+rVV10 single point on a slab in our DFT code, with a search for lower electronic states, 2 runs (96 to 98 atoms): 137 to 185 s each on 16 vCPUs (AMD EPYC).", "optB88-vdW single point on a slab in our DFT code, with a search for lower electronic states, 2 runs (96 to 98 atoms): 42 to 46 s each on 16 vCPUs (AMD EPYC).", "RPBE single point on a slab in our DFT code, with a search for lower electronic states, 2 runs (96 to 98 atoms): 25 to 84 s each on 16 vCPUs (AMD EPYC, Intel Xeon).", "searches for saddles and their ends with a learned potential, and not DFT (98 atoms): 19 s on one shared H100.", "rev-vdW-DF2 force constants of an adsorbate by finite differences in our DFT code (98 atoms): 1,002 s on 16 vCPUs (Intel Xeon)."]}